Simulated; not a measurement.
{"title": "GeCl₂ leaving (*Si)₂(*SiCl)GeCl, with its neighbour's Cl, on Si₀.₅Ge₀.₅(100)-(2×1), with one Cl on each dimer atom, at site 2", "sort": "elimination of a divalent product", "process": "chemical etching, by neutral molecules or atoms in a vacuum, with no ions, light or solvent", "equation": "(*Si)₂(*SiCl)GeCl → the surface without it + GeCl₂(g)", "notation": "A star marks an atom that is bound to the rest of the solid, a dot a dangling bond, and (g) one molecule or atom in the gas.", "surface": "Si₀.₅Ge₀.₅(100)-(2×1), with one Cl on each dimer atom.", "series": [{"series": "A surface atom takes its neighbour's end group and leaves with two (the atom's end groups: Cl; the atom's bonds to the solid: 3; the group that moves: Cl)", "what_changes": "the surface and its site", "here": "Si₀.₅Ge₀.₅(100)-(2×1), with one Cl on each dimer atom; site 2; (*Si)₂(*SiCl)GeCl"}, {"series": "A surface atom takes its neighbour's end group and leaves with two (the surface: Si₀.₅Ge₀.₅(100)-(2×1), with one X on each dimer atom; the site: atom 50, (*Si)₂(*SiX)GeX; the atom's end groups: X; the atom's bonds to the solid: 3; the group that moves: X)", "what_changes": "the halogen X", "here": "Cl"}], "method": {"slab": "The slab was cut from the bulk crystal, with 7 atomic layers and an H-capped back. The lowest 2 layers and their H are held. For this record DFT relaxed all but the 32 held atoms of the slab's 80 (Ge₂₈Si₂₈H₁₆Cl₈), in a periodic cell of 11.07 by 11.07 Å at 90° (1.22 nm²) that is 25 Å high.", "dft": "Plane-wave PAW DFT, with a cutoff of 510 eV (around which the plane waves fade out), a 2×2 mesh of k-points shifted from Γ by 0.5 and 0.5 of a step, Gaussian smearing of 0.01 eV and a dipole correction. Each gas is one molecule in a box, at the same cutoff. Structures were converged on r²SCAN+rVV10's own forces, to 0.03 eV/Å unless a doubt says otherwise, by our optimiser, in which a learned potential only chooses the next point. Each energy is then a single point with a search for lower electronic states, magnetic ones included. The values in HSE06-D3(BJ), rev-vdW-DF2 and RPBE are such single points on r²SCAN+rVV10's structures, and not those methods' own minima or saddles. RPBE has no dispersion term, so can put a state that dispersion binds, as it does a large adsorbed molecule, far too high.", "search": "Paths were searched with the potential PET-MAD (PET-MAD-S 1.6, learned from r²SCAN without spin), with D3(BJ) added. From 3 choices of reacting atoms it relaxed 97 poses with the bonds half made, tried to climb from 8 of them to saddles, and drove the bonds from 10 other starts, and found 5 paths, repeats included. The choices were of these sorts: directly; with the two other neighbours drawn together; with the giver drawn towards the vacancy. 2 of the lowest paths were then tried in DFT. The record gives the lowest, preferring those without side reactions. Each saddle has a negative curvature in DFT, and was followed down on both sides. A lower path, or another reaction altogether, may exist. Beside those counts, a second search from 24 new starts, with another learned potential, offered DFT two further paths. The path that is given came from it. The lowest product was also sought by a second search, from new starts.", "zero_point_terms": "They are harmonic, from the vibrations of 14 atoms at and around the reacting bonds, with all the others held."}, "known_errors": ["Against seven measured activation energies of eliminations from silanes, halodisilanes and germanes in the gas, r²SCAN+rVV10 with zero-point terms was off by 0.18 eV on average (8%), and missed our mark on the changes between like reactions (0.28 eV off, or about 100% of their mean size). On those molecules ωB97M-V (7%) and CCSD(T) (5%) met our marks. Taking SiF₂, SiCl₂, GeCl₂ or GeBr₂ out of a whole dimer on a perfect (100) terrace needed about twice the energy that their measured desorption temperatures imply (2.1 eV or 93% more, for an assumed prefactor of 10¹⁴ per second), which missed our mark, so a real face probably loses them by another route.", "In a random 44 steps with a whole barrier, a harder search from another seed moved that by a mean 0.04 eV (3%), and lowered no highest saddle by over 0.05 eV, but in two it found only a barrier 0.3 or 0.5 eV (5 or 48%) higher. Of eight with a partial or stray path, it lowered one by 1.05 eV (75% of those barriers' mean). Of 11 with no barrier, it gave a saddle in one. ", "Energies are electronic ones, extrapolated to no smearing, with no zero-point, thermal or entropy terms and no spin–orbit coupling. They hold for this slab and coverage, and the slab's size wasn't varied for this case."], "doubts": ["This takes an atom from a perfect terrace, and leaves its neighbour stranded beside the vacancy. On a real face that neighbour can move away, and atoms at steps and defects can leave first, which weren't calculated.", "The alloy is one random arrangement, with each layer half Ge and every dimer Si–Ge, whereas Ge gathers at a real face.", "Some of these results are doubtful; see the notes after them."], "reacting_bonds": {"mechanism_searched": "The reacting Ge atom takes Cl from a neighbour to which it's bonded, and parts from all three of its neighbours.", "site_and_mechanism": "with the giver drawn towards the vacancy", "bonds_to_form": ["Ge50–Cl77"], "bonds_to_break": ["Si53–Cl77", "Ge50–Si42", "Ge50–Si47", "Ge50–Si53"], "pairs_that_the_search_drew_together": ["Si53–Si42", "Si53–Si47"]}, "outcome": "Two saddles were found on the path. After that the new bonds are made, but what leaves had to be dragged off, and fell back when it was let go, so the path's end is no minimum. The path's end lies 0.33 eV above saddle 2, so the whole step needs more than its barrier. The step's largest rise is from the surface before the step to the products apart.", "values": [{"quantity": "barrier, for a part of the step, with further reactions", "definition": "The energy of saddle 2 less that of the surface before the step. It's the path's largest rise from a minimum to a later saddle. It isn't that of the equation as written, since other bonds have changed too (in saddle 2, Ge45–Si53 parted or parting).", "eV": {"r²SCAN+rVV10": 4.02, "HSE06-D3(BJ)": 4.18, "rev-vdW-DF2": 3.2, "RPBE": 3.1}, "agreement": "The slab's 3 methods with dispersion span 0.98 eV, or 24% of r²SCAN+rVV10's value.", "zero_point_term_to_add_eV": {"r²SCAN+rVV10": -0.08}}, {"quantity": "largest rise, with further reactions", "definition": "Each method's own largest rise from one state to a later one, between the reactants and the products, among the states that it calculated. In r²SCAN+rVV10 it's from the surface before the step to the products apart. It isn't that of the equation as written, since other bonds have changed too (in the surface after the step, Ge45–Si53 and Ge46–Si53 parted).", "eV": {"r²SCAN+rVV10": 4.58, "HSE06-D3(BJ)": 4.82, "rev-vdW-DF2": 3.6, "RPBE": 3.1}, "agreement": "The slab's 3 methods with dispersion span 1.22 eV, or 27% of r²SCAN+rVV10's value.", "zero_point_term_to_add_eV": {"r²SCAN+rVV10": -0.1}}, {"quantity": "reaction energy, with further reactions", "definition": "The energy of the products apart less that of the surface before the step. It's negative where the step releases energy. The surface after is the lowest of 3 relaxed forms. It isn't that of the equation as written, since other bonds have changed too (in the surface after the step, Ge45–Si53 and Ge46–Si53 parted).", "eV": {"r²SCAN+rVV10": 4.58, "HSE06-D3(BJ)": 4.82, "rev-vdW-DF2": 3.6, "RPBE": 2.69}, "agreement": "The slab's 3 methods with dispersion agree on the sign, and span 1.22 eV, or 27% of r²SCAN+rVV10's value. RPBE, without dispersion, has the same sign as r²SCAN+rVV10.", "zero_point_term_to_add_eV": {"r²SCAN+rVV10": -0.1}}, {"quantity": "reaction energy to the lowest product found", "definition": "The same equation's energy, to the lowest product of a separate search over sites and conformers, which a learned potential proposed and DFT relaxed. No path to that product was calculated. This case's series take this value. Its route or site: directly. In it Si42 is bonded to Si37, Si34 and Si49; Si47 is bonded to Ge38, Ge39 and Si55; Si53 is bonded to Ge46 and Ge45.", "eV": {"r²SCAN+rVV10": 5.08, "HSE06-D3(BJ)": 5.26, "rev-vdW-DF2": 4.16, "RPBE": 3.32}, "agreement": "The slab's 3 methods with dispersion agree on the sign, and span 1.10 eV, or 22% of r²SCAN+rVV10's value. RPBE, without dispersion, has the same sign as r²SCAN+rVV10."}], "notes": ["Where two minima follow each other on the path, the saddle between them wasn't located. They can differ in conformation or in bonding.", "No rate is given, since the barrier or the vibrations that were calculated don't support one.", "HSE06-D3(BJ)'s values are less sure, since the program warned of saddle 1 and the surface after the step (dispersion reference change)."], "states": {"about": "All of these are r²SCAN+rVV10's, unless a key names another method. An atom's number is its place in the cell, and a bonded neighbour is any atom within about 1.3 times the sum of the covalent radii, which at a saddle can be a mere contact. Energies count from the surface before the step, with any arriving gas far away. An imaginary wavenumber is from DFT's curvature along a direction that the optimiser's model gave, so its size is a lower limit. Bader's charges are left out where their basins were doubtful, and on a slab with covalent bonds between like atoms, where their signs can mislead. Löwdin's are on another scale, and are too positive by the electrons that their orbitals miss, as their mean shows. A slab's gap and edges are those of the whole thin slab at its k-points, surface states and underside included, so they aren't the material's own. Those points omit Γ, so they can overstate even the slab's gap, and serve only to compare states. Where a molecule has no bound empty level, its LUMO is a state of its box. The dipole is the whole cell's, and is positive where its positive end is on top.", "in_order": [{"state": "the surface before the step", "is": "a minimum", "energy_eV": 0.0, "lengths_Å": {"Ge50–Cl77": 3.72, "Si53–Cl77": 2.04, "Ge50–Si42": 2.41, "Ge50–Si47": 2.4, "Ge50–Si53": 2.46, "Si53–Si42": 3.89, "Si53–Si47": 3.88}, "bonded_neighbours_Å": {"Si42": "Si49 2.36, Si37 2.36, Si34 2.38, Ge50 2.41", "Si47": "Si55 2.35, Ge38 2.38, Ge39 2.40, Ge50 2.40", "Ge50": "Cl74 2.16, Si47 2.40, Si42 2.41, Si53 2.46", "Si53": "Cl77 2.04, Ge46 2.38, Ge45 2.39, Ge50 2.46", "Cl77": "Si53 2.04"}, "loewdin_charges_e": {"Si42": 0.01, "Si47": 0.07, "Ge50": 0.25, "Si53": 0.45, "Cl77": -0.17, "mean of all atoms": 0.04}, "gap_eV": {"r²SCAN+rVV10": 1.48, "HSE06-D3(BJ)": 1.89}, "band_edges_from_the_vacuum_eV": {"r²SCAN+rVV10": {"highest_filled": -6.31, "lowest_empty": -4.84}, "HSE06-D3(BJ)": {"highest_filled": -6.61, "lowest_empty": -4.72}}, "dipole_e_Å": -0.9}, {"state": "the path's start", "is": "a minimum", "energy_eV": 0.0, "lengths_Å": {"Ge50–Cl77": 3.71, "Si53–Cl77": 2.04, "Ge50–Si42": 2.41, "Ge50–Si47": 2.4, "Ge50–Si53": 2.46, "Si53–Si42": 3.89, "Si53–Si47": 3.88}}, {"state": "saddle 1", "is": "a saddle", "energy_eV": 3.26, "lengths_Å": {"Ge50–Cl77": 3.04, "Si53–Cl77": 2.1, "Ge50–Si42": 3.76, "Ge50–Si47": 2.57, "Ge50–Si53": 3.26, "Si53–Si42": 2.77, "Si53–Si47": 3.6}, "angles_deg": {"Si53–Cl77–Ge50": 76, "Si42–Ge50–Cl77": 71, "Si47–Ge50–Cl77": 112, "Si53–Ge50–Cl77": 39}, "imaginary_wavenumber_per_cm": 74, "bonded_neighbours_Å": {"Si42": "Si37 2.32, Si49 2.36, Si34 2.51, Si53 2.77", "Si47": "Si55 2.34, Ge38 2.40, Ge39 2.40, Ge50 2.57", "Ge50": "Cl74 2.24, Si47 2.57", "Si53": "Cl77 2.10, Ge45 2.38, Ge46 2.49, Si42 2.77", "Cl77": "Si53 2.10"}, "loewdin_charges_e": {"Si42": 0.05, "Si47": -0.01, "Ge50": 0.39, "Si53": 0.37, "Cl77": -0.14, "mean of all atoms": 0.04}, "gap_eV": {"r²SCAN+rVV10": 0.93, "HSE06-D3(BJ)": 1.31}, "dipole_e_Å": -0.72}, {"state": "intermediate 1", "is": "a minimum", "energy_eV": 3.12, "lengths_Å": {"Ge50–Cl77": 2.62, "Si53–Cl77": 2.17, "Ge50–Si42": 3.96, "Ge50–Si47": 2.6, "Ge50–Si53": 3.5, "Si53–Si42": 2.66, "Si53–Si47": 3.32}}, {"state": "saddle 2", "is": "a saddle", "energy_eV": 4.02, "lengths_Å": {"Ge50–Cl77": 2.63, "Si53–Cl77": 2.18, "Ge50–Si42": 5.64, "Ge50–Si47": 4.08, "Ge50–Si53": 3.88, "Si53–Si42": 2.56, "Si53–Si47": 2.58}, "angles_deg": {"Si53–Cl77–Ge50": 107, "Si42–Ge50–Cl77": 33, "Si47–Ge50–Cl77": 68, "Si53–Ge50–Cl77": 32}, "imaginary_wavenumber_per_cm": 52, "bonded_neighbours_Å": {"Si42": "Si37 2.32, Si49 2.36, Si34 2.44, Si53 2.56", "Si47": "Si55 2.34, Si53 2.58, Ge38 2.39, Ge39 2.46", "Ge50": "Cl74 2.16, Cl77 2.63, Cl79 2.65", "Si53": "Cl77 2.18, Si42 2.56, Si47 2.58, Ge46 2.60, Ge45 2.69", "Cl77": "Si53 2.18, Ge50 2.63"}, "loewdin_charges_e": {"Si42": -0.02, "Si47": -0.04, "Ge50": 0.62, "Si53": 0.38, "Cl77": -0.12, "mean of all atoms": 0.04}, "gap_eV": {"r²SCAN+rVV10": 0.34, "HSE06-D3(BJ)": 0.62}, "dipole_e_Å": -0.35, "other_bonds_since_the_reactants": "Ge50–Cl79 formed"}, {"state": "intermediate 2", "is": "a minimum", "energy_eV": 3.35, "lengths_Å": {"Ge50–Cl77": 2.46, "Si53–Cl77": 2.29, "Ge50–Si42": 5.45, "Ge50–Si47": 4.26, "Ge50–Si53": 3.24, "Si53–Si42": 2.38, "Si53–Si47": 2.36}, "other_bonds_since_the_reactants": "Ge45–Ge46 and Ge50–Cl79 formed, and Ge45–Si53 and Ge46–Si53 parted"}, {"state": "the path's end", "is": "no minimum, but the point to which the atoms were dragged", "energy_eV": 4.34, "lengths_Å": {"Ge50–Cl77": 2.2, "Si53–Cl77": 4.03, "Ge50–Si42": 7.35, "Ge50–Si47": 6.22, "Ge50–Si53": 5.41, "Si53–Si42": 2.38, "Si53–Si47": 2.35}, "other_bonds_since_the_reactants": "Ge45–Ge46 formed, and Ge45–Si53 and Ge46–Si53 parted"}, {"state": "the surface after the step", "is": "a minimum", "lengths_Å": {"Si53–Si42": 2.37, "Si53–Si47": 2.35}, "bonded_neighbours_Å": {"Si42": "Si49 2.36, Si34 2.37, Si53 2.37, Si37 2.39", "Si47": "Si53 2.35, Si55 2.35, Ge39 2.39, Ge38 2.43", "Si53": "Si47 2.35, Si42 2.37"}, "loewdin_charges_e": {"Si42": -0.01, "Si47": 0.04, "Si53": 0.12, "mean of all atoms": 0.04}, "gap_eV": {"r²SCAN+rVV10": 0.61, "HSE06-D3(BJ)": 0.94}, "band_edges_from_the_vacuum_eV": {"r²SCAN+rVV10": {"highest_filled": -6.21, "lowest_empty": -5.6}, "HSE06-D3(BJ)": {"highest_filled": -6.46, "lowest_empty": -5.51}}, "dipole_e_Å": -0.83, "other_bonds_since_the_reactants": "Ge45–Ge46 formed, and Ge45–Si53 and Ge46–Si53 parted"}, {"state": "the leaving gas", "is": "a molecule of GeCl₂", "lengths_Å": {"Ge50–Cl77": 2.18}, "bonded_neighbours_Å": {"Ge50": "Cl77 2.18, Cl74 2.18", "Cl77": "Ge50 2.18"}, "loewdin_charges_e": {"Ge50": 0.61, "Cl77": -0.23, "mean of all atoms": 0.05}, "homo_lumo_gap_eV": {"r²SCAN+rVV10": 3.62, "HSE06-D3(BJ)": 4.37}}]}, "structures": {"about": "Positions in Å of the reacting groups and the atoms that hold them, with the vacuum along +z. The minima and saddles are r²SCAN+rVV10's. The slab is periodic in its plane, so two bonded atoms may be printed a cell apart.", "the path's start": "Si34 5.54 8.31 12.63; Si37 8.28 5.54 12.37; Ge38 11.05 8.32 12.36; Ge39 8.34 11.06 12.61; Si42 6.97 6.85 13.85; Ge45 9.65 4.23 13.86; Ge46 12.36 6.96 13.92; Si47 9.77 9.63 13.89; Si49 6.04 5.10 15.12; Ge50 8.82 7.78 15.09; Si53 10.55 6.04 15.15; Si55 11.55 10.61 15.08; Cl74 8.26 8.32 17.11; Cl77 11.01 5.54 17.08; Cl79 11.05 11.13 16.99", "saddle 1": "Si34 5.70 8.28 12.77; Si37 8.27 5.41 12.25; Ge38 10.97 8.37 12.39; Ge39 8.33 11.08 12.63; Si42 7.35 6.76 13.90; Ge45 9.59 4.09 13.76; Ge46 12.12 6.98 14.00; Si47 9.76 9.71 13.98; Si49 6.19 5.11 15.13; Ge50 9.13 8.97 16.37; Si53 9.90 6.20 14.81; Si55 11.61 10.76 14.95; Cl74 6.91 8.84 16.09; Cl77 9.88 6.07 16.90; Cl79 11.04 11.37 16.86", "saddle 2": "Si34 5.64 8.28 12.68; Si37 8.27 5.45 12.25; Ge38 11.08 8.37 12.28; Ge39 8.36 10.98 12.68; Si42 7.20 6.80 13.81; Ge45 9.65 4.40 13.90; Ge46 12.11 6.98 14.00; Si47 9.79 9.46 13.97; Si49 6.13 5.13 15.09; Ge50 10.42 8.88 17.95; Si53 9.61 6.98 14.67; Si55 11.58 10.62 14.91; Cl74 8.53 9.59 18.72; Cl77 9.38 6.75 16.83; Cl79 11.03 11.24 16.90", "the surface after the step": "Si34 5.53 8.31 12.61; Si37 8.36 5.59 12.40; Ge38 10.99 8.24 12.40; Ge39 8.33 11.09 12.58; Si42 7.05 6.98 13.84; Ge45 9.97 4.50 13.86; Ge46 12.05 6.63 13.92; Si47 9.63 9.59 13.90; Si49 6.13 5.18 15.07; Si53 8.95 7.68 15.09; Si55 11.47 10.54 15.02; Cl79 11.00 11.06 16.96"}, "notes_on_the_results": {"doubts": ["By intermediate 2, Ge45–Si53 and Ge46–Si53 parted too. The equation doesn't show that, and the energies include it.", "At saddle 2 none of the step's own bonds is clearly forming or breaking: each is either well beyond a bond's length or little changed by the unstable mode, in which Ge50 moves most. So it's either a very loose saddle or that of another motion on the way, such as a group's turning. Values that rest on it are this path's, and a better path may lie lower."]}, "run_times": ["search for the step's paths with the learned potential PET-MAD and D3(BJ) (80 atoms): 1,710 s on 16 vCPUs (Intel Xeon).", "starts for a second search with the learned potential PET-MAD and D3(BJ) (80 atoms): 163 s on 8 vCPUs (AMD EPYC).", "searches for saddles and their ends with a learned potential, and not DFT (80 atoms): 20 s on one shared H100.", "single points on a second search's paths with the learned potential PET-MAD and D3(BJ) (80 atoms): 92 s on 4 vCPUs (AMD EPYC).", "r²SCAN+rVV10 relaxation, with the learned potential PET-MAD choosing the steps, 6 runs (77 to 80 atoms): 36 to 224 s each on 16 vCPUs (AMD EPYC, Intel Xeon).", "r²SCAN+rVV10 single point, with a search for lower electronic states, 13 runs (77 to 80 atoms): 76 to 654 s each on 16 vCPUs (AMD EPYC, Intel Xeon).", "r²SCAN+rVV10 search for saddles and their ends in the DFT code, with the learned potential PET-MAD choosing the steps (80 atoms): 15,967 s on 16 vCPUs (Intel Xeon).", "search for the lowest product with the learned potential PET-MAD and D3(BJ) (80 atoms): 89 s on 16 vCPUs (Intel Xeon).", "first guesses at the step's saddles with the learned potential PET-MAD and D3(BJ) (80 atoms): 298 s on 16 vCPUs (AMD EPYC).", "relaxations with a learned potential, and not DFT (77 atoms): 7 s on one shared H100.", "checks of the proposed structures with the learned potential PET-MAD and D3(BJ) (80 atoms): 19 s on 8 vCPUs (Intel Xeon).", "r²SCAN+rVV10 relaxation of a molecule in the DFT code, with the learned potential PET-MAD choosing the steps (3 atoms): 22 s on 8 vCPUs (Intel Xeon).", "r²SCAN+rVV10 single point of a molecule in the DFT code, with a search for lower electronic states (3 atoms): 24 s on 8 vCPUs (Intel Xeon).", "rev-vdW-DF2 single point, with a search for lower electronic states, 2 runs (77 to 80 atoms): 104 to 111 s each on 16 vCPUs (Intel Xeon).", "RPBE single point, with a search for lower electronic states, 2 runs (77 to 80 atoms): 56 to 202 s each on 16 vCPUs (AMD EPYC, Intel Xeon).", "HSE06-D3(BJ) single point, with a search for lower electronic states (77 atoms): 1,179 s on 16 vCPUs (Intel Xeon).", "rev-vdW-DF2 single point of a molecule in the DFT code, with a search for lower electronic states (3 atoms): 15 s on 8 vCPUs (Intel Xeon).", "RPBE single point of a molecule in the DFT code, with a search for lower electronic states (3 atoms): 7 s on 8 vCPUs (AMD EPYC).", "HSE06-D3(BJ) single point of a molecule in the DFT code, with a search for lower electronic states (3 atoms): 13 s on 8 vCPUs (AMD EPYC).", "HSE06-D3(BJ) single point, with a search for lower electronic states (80 atoms): 16 s on one H200.", "rev-vdW-DF2 single points on 3 structures in the DFT code, with a search for lower electronic states (80 atoms): 342 s on 16 vCPUs (Intel Xeon).", "RPBE single points on 3 structures in the DFT code, with a search for lower electronic states (80 atoms): 233 s on 16 vCPUs (AMD EPYC).", "HSE06-D3(BJ) single points on 3 structures in the DFT code, with a search for lower electronic states (80 atoms): 2,034 s on 16 vCPUs (Intel Xeon).", "r²SCAN+rVV10 force constants by finite differences in the DFT code, 4 runs (77 to 80 atoms): 562 to 1,802 s each on 16 vCPUs (AMD EPYC, Intel Xeon).", "r²SCAN+rVV10 force constants by finite differences in the DFT code (3 atoms): 38 s on 8 vCPUs (AMD EPYC)."]}